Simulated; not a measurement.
{"formula": "MgNi2Ga2", "space_group": "P-3m1", "property": "optical response and colour of a metal", "method": {"name": "r²SCAN", "program": "dft", "known_error": "In our tests on 21 metals, its reflectance near 633 nm missed the measured one by 4 percentage points in the median, but by 19 to 28 in copper, TiN and AuAl₂, and in an earlier test by 38 in VN."}, "notes": ["The spectrum is that of independent particles, without local fields or spin–orbit coupling. The free electrons' damping isn't calculated, but taken as 0.1 eV. The transitions between bands are smeared by 0.1 eV, and their lifetimes, which would smooth peaks and dips, are left out.", "A reflectance is a flat surface's at normal incidence, and the colour is that of its mirror reflection in daylight. They and ε are means over polarisations. The film is free-standing and has that mean ε, and the sunlight is AM1.5G. The sphere is far smaller than the wavelength, and a value for a range is a mean over photon energy. The dip is the lowest clear local minimum from 390 to 750 nm, and its place is only rough.", "The lowest plasmon is taken as the first energy at which ε₁ rises through zero with an ε₂ under 2, or under 5 if that zero is sharp. The strongest peak of energy loss can lie far higher. Over 8 eV ε₁ often grazes zero, so the plasmon can be many eV wide, and another zero could have counted. Its energy hasn't been tested against measurement."], "values": {"unscreened_plasma_energy_of_free_electrons_eV": 5.98, "least_unscreened_plasma_energy_over_polarisations_eV": 5.84, "polarisation_of_plasmon_and_onset": "none, as they are those of the mean ε", "lowest_plasmon_eV": 14.4, "interband_onset_eV": null, "reflectance_percent": {"450 nm": 45, "550 nm": 35, "633 nm": 47, "650 nm": 50}, "permittivity_at_633_nm": {"ε1": -2.3, "ε2": 9.2}, "dip_in_reflectance": {"wavelength_nm": 520, "reflectance_percent": 33}, "interband_ε2": {"0.5 eV": 24, "0.75 eV": 25, "1 eV": 17, "1.25 eV": 13, "1.5 eV": 13, "2 eV": 8.6, "3 eV": 16, "5 eV": 10}, "plasmonic_quality_−ε1/ε2_at_633_nm": 0.25, "colour_CIELAB": {"L*": 68, "a*": 14, "b*": -7, "C*": 15}, "sunlight_absorbed_by_an_opaque_piece_percent": 42, "daylight_through_a_10_nm_film_percent": 46, "width_of_hyperbolic_range_eV": 0.0, "absorption_of_a_small_sphere_in_water_um2_per_um3": {"400 to 700 nm": 18, "700 to 1350 nm": 7.8}, "mean_interband_ε2_from_800_to_2500_nm": 18}, "structure": {"cell": {"a": 4.165, "c": 4.772}, "sites": [["Mg", "1a", 0, 0, 0], ["Ni", "2d", "1/3", "2/3", 0.1511], ["Ga", "2d", "1/3", "2/3", 0.6489]], "relaxed_in": "r²SCAN", "starting_structure": "a calculated one from the Alexandria database"}, "ground_state": {"method": "r²SCAN", "program": "dft", "energy_above_hull_meV_per_atom": 71, "magnetic_order": "none"}, "notes_on_the_results": {"notes": ["The free electrons' plasma energy is 5.98 eV (5.8 across c and 6.2 along c). The mean ε₁ first rises through zero at 2.14 eV, but with an ε₂ of 8.3 that is too damped to count as a plasmon. The lowest zero that is sharp, or has little loss, is the plasmon at 14.40 eV.", "Up to 8 eV, the mean ε₂ of the transitions between bands has a local peak of 17 at 2.9 eV. It is already over 1 at 0.3 eV, the lowest energy that is looked at, so no onset is given. A clear window, in which it stays under 1 just above the plasmon, is looked for only where the plasmon lies under 5 eV.", "Between 0.5 and 5 eV, a small sphere of it in water absorbs with its most prominent peak at 2.02 eV, where its cross-section for each volume is 24 μm² per μm³ and ε is −1.5 + 6.3i. By 5 eV that cross-section has risen further, to 49. The sphere's plasmon needs ε₁ near −3.5 and a small ε₂.", "From 3.62 eV to 4.85 eV, ε₁ is negative for one polarisation and positive for another, and that is the widest of several such stretches. But to count as hyperbolic it has to be larger in size than ε₂ in both, and no such range is 0.05 eV wide. Within that stretch it comes nearest at 4.04 eV, where ε is 0.80 + 9.1i across c and −2.8 + 9.6i along c."]}, "run_times": {"this_property": ["r²SCAN single point with independent-particle optics (5 atoms, 972 k-points, 70 bands, k·p interpolation between the k-points): 49 s on 4 vCPUs (AMD EPYC)."]}}